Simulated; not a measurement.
{"formula": "Mg2Pd6P", "space_group": "Immm", "property": "electric field gradients and quadrupole couplings", "method": {"name": "r²SCAN", "program": "dft", "known_error": "In our tests on 74 crystals, 83 quadrupole couplings of various elements lay typically 10% from the measured ones, and within 25% four times in five, though small ones can be far off."}, "notes": ["The gradients are for atoms at rest. Vzz is the tensor's principal value of largest size. A coupling is the size of eQVzz/h, for the isotope's tabulated quadrupole moment Q (Stone, IAEA, INDC(NDS)-0833, 2021). A site's number counts its element's sites in the structure's order."], "caution": "Some of these results are doubtful; see the notes after them.", "structure": {"cell": {"a": 5.797, "b": 5.969, "c": 8.302}, "sites": [["Mg", "4i", 0, 0, 0.2474], ["Pd", "4j", 0.5, 0, 0.2657], ["Pd", "8n", 0.2379, 0.2684, 0], ["P", "2b", 0, 0.5, 0.5]], "relaxed_in": "r²SCAN", "starting_structure": "a calculated one from the Alexandria database"}, "values": {"sites": {"Mg": {"Vzz_1e21_V_per_m2": 0.05, "asymmetry": 0.78, "Vzz_axis": "along b (towards a neighbouring Pd)", "isotope": "25Mg", "quadrupole_coupling_size_MHz": 0.223, "highest_NQR_line_MHz": 0.061}, "Pd1": {"Vzz_1e21_V_per_m2": null}, "Pd2": {"Vzz_1e21_V_per_m2": null}, "P": {"Vzz_1e21_V_per_m2": 0.64, "asymmetry": 0.91}}}, "ground_state": {"method": "r²SCAN", "program": "dft", "energy_above_hull_meV_per_atom": 23, "magnetic_order": "none"}, "notes_on_the_results": {"notes": ["In 10²¹ V/m², Vzz comes out as +0.7 (asymmetry 0.03) at Pd1 and −1.1 (asymmetry 0.43) at Pd2. That isn't given as a value, since it's what is left of large parts that cancel, on which our codes have disagreed.", "At P, a coarser mesh of k-points may change the gradient by up to a quarter, or by 0.04 × 10²¹ V/m² where it is small.", "Where the asymmetry is near 1, Vzz's sign and axis say little."]}, "run_times": {"this_property": ["r²SCAN single point with electric field gradients, 2 runs (9 atoms): 12 s (11×11×11 k-mesh) and 19 s (14×14×14 k-mesh) on 16 vCPUs (AMD EPYC)."]}}